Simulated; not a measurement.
{"formula": "ZrCoBi", "space_group": "F-43m", "property": "band gap under pressure", "method": {"name": "r²SCAN, from cells of slightly less and more volume with the shape and atoms relaxed, at 0 K", "program": "dft", "known_error": "In our tests of r²SCAN on nine mostly stiff crystals without moments, the gap's dE/d ln V was on average 1.0 eV from the measured one and its dE/dP 7 meV per GPa, though a soft crystal's error per GPa can be many times that."}, "notes": ["The slopes leave out spin–orbit coupling, which can change them."], "caution": "Some of these results are doubtful; see the notes after them.", "values": {"gap_slope_with_pressure_meV_per_GPa": 5.6, "gap_slope_with_log_volume_eV": -0.73, "least_direct_gap_slope_with_log_volume_eV": -2.54, "hydrostatic_bulk_modulus_GPa": 131}, "structure": {"cell": {"a": 6.184}, "sites": [["Zr", "4a", 0, 0, 0], ["Co", "4c", 0.25, 0.25, 0.25], ["Bi", "4b", 0.5, 0.5, 0.5]], "relaxed_in": "r²SCAN", "starting_structure": "a calculated one from the Materials Project"}, "ground_state": {"method": "r²SCAN", "program": "dft", "energy_above_hull_meV_per_atom": 0, "band_gap_eV": 1.14, "band_gap_with_spin_orbit_eV": 1.11, "magnetic_order": "none"}, "notes_on_the_results": {"notes": ["With 2% less and more volume (steps of 0.02 in ln V), and the shape and atoms relaxed, the pressure changes by +2.73 and −2.49 GPa, which is a bulk modulus of 131 GPa.", "The r²SCAN gap changes by +14 meV when squeezed and by −15 meV when stretched, so dE/d ln V is −0.73 eV and dE/dP is 5.6 meV per GPa.", "The least direct gap changes by +52 meV when squeezed and by −50 meV when stretched, so its dE/d ln V is −2.54 eV and its dE/dP is 19.5 meV per GPa.", "A slope of under 1 eV in the volume is within the method's error, so even its sign is unsure.", "The remaining notes are on the crystal's structure and ground state.", "Spin–orbit coupling narrows the gap in r²SCAN little, if at all. In our tests on such compounds of Pb, Bi or Po, that gap was typically 20 to 30% narrower than HSE06's, which may itself be too wide."]}, "run_times": {"this_property": ["r²SCAN relaxation in a fixed cell, 3 runs (3 atoms, 9×9×9 k-mesh, 1 step): 4 s each on 4 vCPUs (AMD EPYC), summing to 12 s.", "r²SCAN single point with band energies, 3 runs (3 atoms, bands at 34 k-points): from 2 s (5×5×5 k-mesh) to 3 s (6×6×6 k-mesh) on 4 vCPUs (AMD EPYC), summing to 8 s.", "Together these used 80 vCPU-seconds."]}}